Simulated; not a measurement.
{"formula": "CrOCl", "space_group": "Pmmn", "property": "the elastic constants, and the bulk, shear and Young's moduli, in a hybrid", "method": {"name": "small strains in a hybrid, starting from the crystal as relaxed in r²SCANh", "program": "dft", "run_in": "r²SCANh", "as_run": ["The DFT code strained the relaxed crystal in r²SCANh. Its stresses aren't corrected for its coarse k-mesh, since we make no such correction for a magnetic insulator."], "by_quantity": ["bulk modulus: r²SCANh, Hill's mean"], "in_general": "The crystal is strained slightly along each independent direction, in the hybrid that relaxed it and its own magnetic order. Each cell's atoms are relaxed on a coarse k-mesh, and r²SCAN's change of stress on a fine one corrects for that, except in a magnetic or correlated insulator, or where a strain nearly closes r²SCAN's gap. The moduli are Hill's means at 0 K. The DFT code relaxes the crystal and each strained cell's atoms, and gives the stresses. Our own scripts combine them and fit the constants."}, "notes": ["The DFT code strained the relaxed crystal in r²SCANh. Its stresses aren't corrected for its coarse k-mesh, since we make no such correction for a magnetic insulator."], "caution": "Some of these results are doubtful; see the notes after them.", "values": {"bulk_modulus_in_GPa": 37, "shear_modulus_in_GPa": 27, "Young's_modulus_in_GPa": 65}, "structure": {"origin_choice": 2, "cell": {"a": 3.188, "b": 3.856, "c": 8.027}, "sites": [["Cr", "2a", 0.25, 0.25, 0.1041], ["O", "2b", 0.25, 0.75, 0.0512], ["Cl", "2b", 0.25, 0.75, 0.6852]], "relaxed_in": "r²SCANh", "starting_structure": "a calculated one from the Materials Project"}, "notes_on_the_results": {"notes": ["Elastic constants in GPa (atoms relaxed under strains of about 1%, x along a and y in the plane of a and b): C₁₁ = 189, C₁₂ = 32.0, C₁₃ = 6.4, C₂₂ = 253, C₂₃ = 5.0, C₃₃ = 14.9, C₄₄ = 5.6, C₅₅ = 7.0, C₆₆ = 62.5.", "A polycrystal, by Hill's mean: bulk modulus 37.3 GPa, shear modulus 26.9 GPa, Young's modulus 65.1 GPa, Poisson's ratio 0.21. The crystal is so anisotropic that the mean is only a rough guide, since Reuss's and Voigt's bounds put the bulk modulus between 14.3 and 60.4 GPa and the shear modulus between 11.2 and 42.6 GPa."]}, "run_times": {"this_calculation": ["r²SCANh relaxation in a fixed cell for the elastic constants, 7 runs (6 atoms, 64 k-points, spin-polarised): from 15 s (2 steps) to 22 s (5 steps) on 16 vCPUs, summing to 2.1 min."]}}